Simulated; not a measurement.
{"formula": "LuAlO3", "space_group": "Imma", "property": "elastic stiffness", "method": {"name": "r²SCAN, from the stresses under strains of about 1% with the atoms relaxed, at 0 K", "program": "dft", "known_error": "In our tests of r²SCAN on semiconductors and insulators without moments, the bulk modulus was typically 6% from the measured one (167 crystals), and the shear modulus 4%, mostly too high (57)."}, "notes": ["The constants are the independent ones, in Voigt's notation, with x along a and y in the plane of a and b.", "The first three moduli are a polycrystal's, as Hill's means of Reuss's and Voigt's bounds, and they give the sound speeds and the Debye temperature. The hydrostatic bulk modulus is a single crystal's, in the limit of zero pressure. The minimum conductivity is Cahill's estimate of what vibrations alone would carry in the same solid fully disordered, at high temperature, and isn't the crystal's.", "An elastically stable crystal can still have unstable vibrations.", "The remaining notes are on the crystal's structure and ground state.", "The gap in r²SCAN is typically 20 to 30% too narrow, by our tests."], "caution": "The crystal's structure or ground state is in some doubt; see the notes after the results.", "values": {"bulk_modulus_GPa": 211, "shear_modulus_GPa": 108, "young_modulus_GPa": 277, "poisson_ratio": 0.28, "elastically_stable": true, "elastic_constants_GPa": {"C11": 397, "C12": 102, "C13": 118, "C22": 314, "C23": 151, "C33": 475, "C44": 121, "C55": 71.9, "C66": 96.5}, "density_g_per_cm3": 8.37, "hydrostatic_bulk_modulus_GPa": 207, "bulk_modulus_bounds_GPa": [207, 214], "shear_modulus_bounds_GPa": [104, 112], "universal_anisotropy_index": 0.42, "bulk_over_shear_modulus": 1.95, "young_moduli_along_x_y_z_GPa": [353, 255, 390], "linear_compressibilities_along_x_y_z_per_TPa": [1.67, 2.16, 1.01], "longitudinal_sound_speed_km_per_s": 6.51, "transverse_sound_speed_km_per_s": 3.6, "mean_sound_speed_km_per_s": 4.01, "debye_temperature_K": 555, "minimum_lattice_thermal_conductivity_W_per_m_K": 1.7}, "measured": ["Measured on LuAlO3 (perovskite, Pnma): density 8.34 g/cm³ (single crystal).", "Measured on LuAlO3 (perovskite, Pnma): density 8.3 g/cm³ (single crystal, Ce-activated)."], "structure": {"cell": {"a": 5.167, "b": 7.413, "c": 5.179}, "sites": [["Lu", "4e", 0, 0.25, 0.48], ["Al", "4a", 0, 0, 0], ["O", "4e", 0, 0.25, 0.8997], ["O", "8g", 0.25, 0.0557, 0.25]], "relaxed_in": "r²SCAN", "starting_structure": "a guess, made by putting other elements into another crystal's structure, and relaxing or resizing it with learned potentials"}, "ground_state": {"method": "r²SCAN", "program": "dft", "energy_above_hull_meV_per_atom": 57, "magnetic_order": "none"}, "notes_on_the_results": {"notes": ["The remaining notes are on the crystal's structure and ground state.", "Another structure of this formula, one from the Materials Project in space group Pnma, lies 50 meV per atom below the crystal."]}, "run_times": {"this_property": ["r²SCAN relaxation in a fixed cell for the elastic constants, 6 runs (10 atoms, 200 k-points, 4 steps): 9 to 18 s each on 16 vCPUs (AMD EPYC), summing to 66 s.", "r²SCAN relaxation in a fixed cell for the elastic constants (10 atoms, 200 k-points, 1 step): 9 s on 4 vCPUs (AMD EPYC).", "Together these used 18 vCPU-minutes."]}}